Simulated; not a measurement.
{"formula": "Sr4BiAsI2", "space_group": "P2/m", "property": "spin–orbit splittings at the band edges", "method": {"name": "r²SCAN with spin–orbit coupling", "program": "dft", "known_error": "In our tests on 11 semiconductors with no atom heavier than tellurium, r²SCAN's split-off energies were typically 5% under the measured ones (in Carrier and Wei, arXiv:cond-mat/0403409), while its gaps are usually too narrow, and its spin splittings have had only one test against measurement (Sakano et al., arXiv:1205.3005)."}, "notes": ["The bands, and so the gap, were made self-consistent with spin–orbit coupling, with no atom moved.", "The crystal has an inversion, which with time reversal keeps every level twofold, so no band's spins are split.", "The remaining notes are on the crystal's structure and ground state.", "The ground state's two gaps alone don't show whether spin–orbit coupling has inverted the bands.", "Without spin–orbit coupling, the gap in r²SCAN+rVV10 of a compound of Pb, Bi or Po can be far wider than the real one, as it is in PbTe and Bi₂Te₃.", "With spin–orbit coupling a gap in r²SCAN+rVV10 is usually too narrow, unless the bands are inverted, so it needn't be nearer the real one than the gap without."], "caution": "Some of these results are doubtful; see the notes after them.", "structure": {"cell": {"a": 8.22, "b": 4.73, "c": 8.26, "beta": 109.38}, "sites": [["Sr", "2m", 0.276, 0, 0.7951], ["Sr", "2n", 0.2499, 0.5, 0.2097], ["Bi", "1a", 0, 0, 0], ["As", "1e", 0.5, 0.5, 0], ["I", "1f", 0, 0.5, 0.5], ["I", "1g", 0.5, 0, 0.5]], "relaxed_in": "r²SCAN+rVV10", "starting_structure": "a calculated one from the Alexandria database"}, "values": {"r²SCAN_gap_without_the_coupling_eV": 1.24, "r²SCAN_gap_with_the_coupling_eV": 0.93, "valence_top_at": "Γ", "conduction_bottom_at": "Γ", "valence_spin_splitting_meV": 0, "valence_spin_splitting_coefficient_α_eV_Å": 0, "conduction_spin_splitting_meV": 0, "conduction_spin_splitting_coefficient_α_eV_Å": 0}, "ground_state": {"method": "r²SCAN+rVV10", "program": "dft", "energy_above_hull_meV_per_atom": 20, "magnetic_order": "none"}, "notes_on_the_results": {"notes": ["In so narrow a gap the coupling may have inverted the bands, which this calculation doesn't check.", "Without the coupling, the valence edge at Γ has three levels within 561 meV. With it, the second pair of levels there lies 392 meV lower than the first, and the third 1.00 eV lower. The closest fit to one threefold level has a split-off energy of 703 meV. That doesn't count as a value, since levels so far apart may be unrelated, and fit by chance.", "Without the coupling, the conduction edge isn't a threefold level that lies clear of the other bands, so it gets no split-off energy."]}, "run_times": {"this_property": ["r²SCAN single point, 2 runs (8 atoms): 10 s (32 k-points) and 24 s (120 k-points) on 4 vCPUs (Intel Xeon).", "r²SCAN single point with band energies, 2 runs (8 atoms, 32 k-points): 18 s (bands at 19 k-points) and 33 s (bands at 88 k-points) on 4 vCPUs (Intel Xeon).", "r²SCAN+SOC single point with band energies (8 atoms, 32 k-points, with a search for the band edges over many further k-points): 20 s on 16 vCPUs (Intel Xeon).", "Together these used 11 vCPU-minutes."]}}